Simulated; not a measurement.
{"formula": "Ti2VAl3", "space_group": "Cmmm", "property": "surface energy and work function", "of": {"face": "(0 0 1)", "terminations": ["Ti2V, with 3 Al at 2.02 Å beneath it as cut", "3 Al, with Ti2V at 2.02 Å beneath it as cut"]}, "method": {"name": "r²SCAN on a slab", "program": "dft", "known_error": "In our r²SCAN tests on four faces of Fe and Ni, work functions were 0.25 to 1.0 eV too low, and Fe's mean surface energy matched measurement; other magnets' are untested."}, "notes": ["The slab was started in the crystal's magnetic order, and no other was tried at the face.", "The surface stress is rough: in our test on one face of a metal, it went from 0.8 to 1.9 N/m with the mesh and the thickness.", "The moments are sizes, for each element's outermost atoms, however deep those lie. Each is within a sphere whose radius is about 0.4 of its atom's shortest bond, so a change in that bond at the face changes the value by that alone.", "The cut breaks 34.4 Ti–Al (2.77 to 2.86 Å) and 17.2 V–Al (2.80 to 2.82 Å) bonds per nm², for the two new faces together.", "The slab's two sides differ, so its energy and stress are their means, and any pair of numbers is in the order of the terminations.", "The slab is bare and stoichiometric. A learned potential (PET-OMat) chose its cut and starting positions, from which r²SCAN relaxed it, with its middle held. A reconstruction may have been missed, and no other thickness was tried.", "The remaining notes are on the crystal's structure and ground state.", "r²SCAN can give a metal moments that are too large, or that the real one lacks, and can choose the wrong order."], "structure": {"cell": {"a": 3.957, "b": 11.754, "c": 4.031}, "sites": [["Ti", "4i", 0, 0.3378, 0], ["V", "2a", 0, 0, 0], ["Al", "2c", 0.5, 0, 0.5], ["Al", "4j", 0, 0.1657, 0.5]], "relaxed_in": "r²SCAN", "starting_structure": "a calculated one from the Alexandria database", "slab": {"atoms": 36, "thickness_A": 12.1, "surface_cell": {"a": 3.96, "b": 11.75, "gamma": 90.0}}}, "values": {"mean_surface_energy_J_per_m2": 2.34, "work_function_eV": [4.33, 4.11], "mean_tensile_surface_stress_averaged_over_directions_N_per_m": 1.0, "outer_atoms_move_out_from_slab_middle_A": [{"Ti": -0.06, "V": -0.13}, {"Al": -0.09}], "moment_within_spheres_of_topmost_atoms_μB": [{"Ti": 0.72, "V": 2.14}, {"Ti": 0.34, "V": 1.28}], "their_moment_within_spheres_in_the_crystal_μB": [{"Ti": 0.72, "V": 1.54}, {"Ti": 0.72, "V": 1.54}]}, "ground_state": {"method": "r²SCAN", "program": "dft", "energy_above_hull_meV_per_atom": 7, "magnetic_order": "antiferromagnetic"}, "run_times": {"this_property": ["The learned potential PET-OMat, first guess at the structure, which DFT may not use (12 atoms): 11 s on 4 vCPUs (AMD EPYC).", "The learned potential PET-OMat, screening and relaxations of candidate slabs, 3 runs (at most 96 atoms): from 40 s (1 face) to 94 s (13 faces) on 16 vCPUs (Intel Xeon), summing to 3.4 min.", "r²SCAN relaxation in a fixed cell, 5 runs (spin-polarised, cell with vacuum): from 17 s (24 atoms, 50 k-points, 4 steps) to 2.0 min (36 atoms, 25 k-points, 5 steps) on 16 vCPUs, summing to 6.1 min.", "r²SCAN single point, 9 runs (spin-polarised): from 17 s (24 atoms, 98 k-points, cell with vacuum) to 5.4 min (36 atoms, 64 k-points, cell with vacuum) on 16 vCPUs, summing to 13 min.", "Together these used 6.1 vCPU-hours.", "These runs were for 5 cuts of its faces together."]}}